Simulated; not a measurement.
{"formula": "MgIr2Zn3", "space_group": "Cmmm", "property": "Bader charges", "method": {"name": "r²SCAN, with Bader's analysis of the density", "program": "our DFT code", "known_error": "In our tests on over 100 crystals, our DFT code's and VASP's mean charges of an element differed by 0.01 e in the median, and by about 0.3 e at most, in perchlorates, where our DFT code's match a calculation with all the electrons."}, "notes": ["Sites are numbered by element in the order of the structure's list, and are given only where an element's atoms differ by 0.05 e or more.", "A Bader charge is not an oxidation state: in a salt it's usually smaller, and in an alloy it also counts how the atoms share the space.", "Our own script averages the atoms' charges, and gives any maximum of the density on a bond between two like atoms of a non-metal or metalloid to those atoms.", "Electrons between the atoms, as in an electride, count as an atom's unless the density has a maximum there.", "The values leave out spin–orbit coupling."], "structure": {"cell": {"a": 4.254, "b": 13.172, "c": 3.062}, "sites": [["Mg", "2a", 0, 0, 0], ["Ir", "4i", 0, 0.348, 0], ["Zn", "2c", 0.5, 0, 0.5], ["Zn", "4j", 0, 0.184, 0.5]], "relaxed_in": "r²SCAN", "starting_structure": "a calculated one from the Alexandria database"}, "values": {"mean_charges_e": {"Mg": 1.59, "Ir": -1.12, "Zn": 0.21}, "charges_of_unlike_sites_e": {"Zn1": -0.08, "Zn2": 0.36}, "mean_basin_volumes_Å3": {"Mg": 5.5, "Ir": 21.0, "Zn": 12.7}}, "ground_state": {"method": "r²SCAN", "program": "our DFT code", "energy_above_hull_meV_per_atom": 85, "magnetic_order": "none"}, "run_times": {"this_property": ["Our DFT code, r²SCAN single point with Bader charges (6 atoms, 1,080 k-points): 37 s on 4 vCPUs (Intel Xeon)."]}}